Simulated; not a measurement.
{"formula": "C9H16DyNaO9", "space_group": "P-1", "property": "effective masses", "method": {"name": "r²SCAN+rVV10 without spin–orbit coupling or phonons, as the bare bands' conductivity masses, averaged over each edge's carriers at 300 K", "program": "Our DFT code and BoltzTraP2 26.3.1"}, "notes": ["A carrier's mass is the harmonic mean over directions.", "The distance to the next band is the least at one k-point, among the states within 0.1 eV of the edge.", "A density-of-states mass gives the effective density of states at 300 K, and can lie under the conductivity mass where a band isn't parabolic.", "Real 4f levels, which are left out, can lie within the gap, and then take the place of a band edge.", "Values are capped at 50 mₑ. A heavier mass is only rough, and the interpolation's noise can make it far too light.", "Coordinates of k are in the reciprocal axes of the conventional cell.", "The remaining notes are on the crystal's structure and ground state.", "Dy is calculated as trivalent, with its 4f electrons held in the core, so their moment and levels are left out. Its PAW file is pslibrary's, regenerated with an added f projector that was set by agreement with VASP.", "The gap in r²SCAN+rVV10 is usually too narrow, but the 4f levels that are left out, above all Pr's and Tb's, can really lie inside a wide gap, and make the real one narrower still."], "caution": "Some of these results are doubtful; see the notes after them.", "structure": {"cell": {"a": 8.928, "b": 9.024, "c": 8.882, "alpha": 108.87, "beta": 97.34, "gamma": 94.34}, "sites": [["Na", "1a", 0, 0, 0], ["Na", "1e", 0.5, 0.5, 0], ["Dy", "2i", 0.1341, 0.3442, 0.945], ["H", "2i", 0.0985, 0.9164, 0.4053], ["H", "2i", 0.066, 0.1114, 0.4172], ["H", "2i", 0.1351, 0.4585, 0.4446], ["H", "2i", 0.1553, 0.0413, 0.7212], ["H", "2i", 0.1665, 1.0004, 0.2681], ["H", "2i", 0.1287, 0.6583, 0.5607], ["H", "2i", 0.2665, 0.6065, 0.4289], ["H", "2i", 0.3122, 0.8211, 0.8017], ["H", "2i", 0.3194, 0.955, -0.0027], ["H", "2i", 0.4445, 0.1578, 0.3132], ["H", "2i", 0.3276, 0.2743, 0.4354], ["H", "2i", 0.4499, 0.8103, 0.9582], ["H", "2i", 0.3762, 0.8786, 0.2501], ["H", "2i", 0.4099, 0.6972, 0.2751], ["H", "2i", 0.5005, 0.6352, 0.5974], ["H", "2i", 0.5504, 0.1214, 0.5581], ["C", "2i", 0.042, 0.5966, 0.3095], ["C", "2i", 0.074, -0.0066, 0.3352], ["C", "2i", 0.1499, 0.5801, 0.4453], ["C", "2i", 0.2212, 0.7174, 0.9597], ["C", "2i", 0.317, 0.297, 0.2026], ["C", "2i", 0.3337, 0.8338, 0.9296], ["C", "2i", 0.3901, 0.1532, 0.7262], ["C", "2i", 0.4034, 0.2732, 0.3478], ["C", "2i", 0.453, 0.8221, 0.3142], ["O", "2i", 0.0717, 0.3314, 0.6656], ["O", "2i", 0.0641, 0.0669, 0.7786], ["O", "2i", 0.0687, 0.538, 0.1648], ["O", "2i", 0.096, 0.7624, -0.0036], ["O", "2i", 0.2028, 0.1981, 0.1207], ["O", "2i", 0.2576, 0.5813, 0.9437], ["O", "2i", 0.3079, 0.0245, 0.6531], ["O", "2i", 0.3508, 0.2651, 0.8385], ["O", "2i", 0.3559, 0.4146, 0.163]], "relaxed_in": "r²SCAN+rVV10", "starting_structure": "a measured one from the Crystallography Open Database"}, "values": {"electron_mass_mₑ": 4.6, "electron_masses_by_direction_mₑ": {"at 17° from [110]": 2.5, "at 16° from [1−10]": 4.3, "at 2° from the normal to the ab plane": 49}, "electron_mass_within_layers_mₑ": 3.2, "electron_density_of_states_mass_mₑ": 4.6, "effective_density_of_conduction_states_at_300_K_per_cm3": 2.5e+20, "conduction_bottom_at": "zone-boundary point k = (0.5, 0.5, −0.5)", "distance_to_the_next_conduction_band_eV": 0.09, "hole_mass_mₑ": 37, "hole_masses_by_direction_mₑ": {"along a": 15, "at 6° from the normal to the ab plane": "over 50", "at 7° from b": "over 50"}, "hole_mass_within_layers_mₑ": 28, "hole_density_of_states_mass_mₑ": 14, "effective_density_of_valence_states_at_300_K_per_cm3": 1.3e+21, "valence_top_at": "zone-boundary point k = (0.5, 0, 0)", "distance_to_the_next_valence_band_eV": 0.0}, "ground_state": {"method": "r²SCAN+rVV10", "program": "our DFT code", "energy_above_hull_meV_per_atom": 87, "magnetic_order_without_4f_moments": "none"}, "notes_on_the_results": {"notes": ["Holes, whose edge lies at the zone-boundary point k = (0.5, 0, 0): 14.7 mₑ along a, 100 at 6° from the normal to the ab plane and 250 at 7° from b, with a harmonic mean of 36.6. Within the layers the mass runs from 14.7 mₑ along a to 240 at 4° from b, with a harmonic mean of 27.7, or 22.7 with the heavier counted as 50. Their density-of-states mass, with all bands and valleys, is 13.6 mₑ. At the edge's own wavevector, the next band lies 0.09 eV lower. Among the states within 0.1 eV of the edge, that vertical distance falls to zero.", "The remaining notes are on the crystal's structure and ground state.", "The crystal's relaxation moved far from the starting structure.", "Its volume ends 9% smaller and its cell's c ends 9% shorter than in the measured structure from which it began. The calculation leaves out thermal and zero-point expansion."], "on_the_method": {"known_error": "We have no test on bands as narrow as its electrons' and holes', whose masses depend strongly on the functional, and whose real carriers often hop as small polarons."}}, "run_times": {"this_property": ["Our DFT code, r²SCAN+rVV10 single point with band energies, 5 runs (72 atoms, 18 k-points): from 16 s (bands at 32 k-points) to 1.7 min (bands at 320 k-points) on 16 vCPUs (AMD EPYC), summing to 4.6 min.", "BoltzTraP2, band interpolation and Boltzmann transport (72 atoms, 10 bands, 337 irreducible k-points): 5 s on 4 vCPUs (AMD EPYC).", "Together these used 74 vCPU-minutes."]}}